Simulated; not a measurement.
{"formula": "RuIrGa2", "space_group": "P4/mmm", "property": "Mössbauer parameters", "of": {"nucleus": "99Ru"}, "method": {"name": "r²SCAN", "program": "dft", "known_error": "In our tests its isomer shifts missed 11 measured ones by 0.06 mm/s on average, of a range of 1.9."}, "notes": ["The parameters are for atoms at rest. Velocities are for the γ ray of 89.4 keV. The coupling is eQVzz, for the excited level's tabulated quadrupole moment Q of +231 mb (Stone, IAEA, INDC(NDS)-0833, 2021).", "The isomer shift is against Ru metal, from the density at the nucleus by a straight line that is fitted to the measured shifts of 11 sites. Four of those are complex ions, which we calculated in salts of our own choice. We haven't compared this nucleus's calculated couplings with measured ones.", "Spin–orbit coupling is left out, which can move the gradients at and beside Ir. In our tests it moved some heavy elements' by next to nothing, and Bi's in Bi₂Se₃ by over half."], "values": {"sites": {"Ru": {"isomer_shift_mm_per_s": -0.64, "quadrupole_coupling_mm_per_s": -0.33, "Vzz_1e21_V_per_m2": -4.3, "asymmetry": 0, "Vzz_axis": "along c"}}}, "structure": {"cell": {"a": 4.249, "c": 3.014}, "sites": [["Ru", "1a", 0, 0, 0], ["Ir", "1c", 0.5, 0.5, 0], ["Ga", "2e", 0, 0.5, 0.5]], "relaxed_in": "r²SCAN", "starting_structure": "a calculated one from the Open Quantum Materials Database"}, "ground_state": {"method": "r²SCAN", "program": "dft", "energy_above_hull_meV_per_atom": 17, "magnetic_order": "none"}, "notes_on_the_results": {"notes": ["By Löwdin's projections, Ru's d orbitals hold 7.58 electrons, and dxy + dx²−y² − (dxz + dyz)/2 − dz² is −0.06, with z along the axis of Vzz. These counts move charge from anions to cations, so they compare only between sites with like neighbours, and to about 0.03 electron. A positive imbalance makes Vzz more positive, but uneven p orbitals, which aren't counted, often outweigh it.", "The remaining notes are on the crystal's structure and ground state.", "The crystal lies 17 meV per atom above another structure of this formula, one from the Materials Project in space group Fm-3m."]}, "run_times": {"this_property": ["r²SCAN single point with electric field gradients (4 atoms, 17,576 k-points): 14 s on 16 vCPUs (AMD EPYC).", "r²SCAN single point with electric field gradients (4 atoms, 7,056 k-points): 34 s on 4 vCPUs (Intel Xeon).", "r²SCAN single point (4 atoms, 3,630 k-points): 40 s on 4 vCPUs (Intel Xeon).", "Together these used 8.7 vCPU-minutes."]}}